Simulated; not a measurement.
{"formula": "K3Na4Si3(BF4)F18", "space_group": "Imm2", "property": "infrared spectrum", "method": {"name": "r²SCAN, from the harmonic vibrations at Γ and the Born charges", "program": "dft", "known_error": "In our tests of r²SCAN on 200 measured infrared and Raman lines of 41 crystals, half of the frequencies were within 1.6% and nine in ten within 7%, soft ones worst, but no intensity was compared with a measurement."}, "notes": ["By symmetry, the optical modes are 17A2, seen in Raman spectra alone; and 29A1 + 22B1 + 28B2, seen in both Raman and infrared spectra.", "Only a few kinds of bond are examined in naming a mode's motion, so it may also stretch others.", "The lines are at their harmonic, transverse frequencies, and a negative one is imaginary. Stability away from Γ wasn't calculated. Intensities are areas, averaged over directions and for a mole of the formula as it's written. A relative one has the largest as 100, and is null where symmetry forbids the line. Brackets give the direction of the field that is absorbed. Only the main shares of the kinetic energy are given.", "The remaining notes are on the crystal's structure and ground state.", "The gap of a halide in r²SCAN is typically 25 to 35% too narrow, by our tests."], "caution": "Some of these results are doubtful; see the notes after them.", "structure": {"cell": {"a": 5.515, "b": 17.056, "c": 9.086}, "sites": [["K", "2a", 0, 0, 0], ["K", "4d", 0, 0.3739, 0.161], ["Na", "4d", 0, 0.1423, 0.3403], ["Na", "4d", 0, 0.33, 0.5934], ["Si", "2b", 0, 0.5, 0.7377], ["Si", "4d", 0, 0.2133, 0.9262], ["B", "2a", 0, 0, 0.6304], ["F", "2b", 0, 0.5, 0.5505], ["F", "2b", 0, 0.5, 0.9209], ["F", "4c", 0.2077, 0, 0.7201], ["F", "4d", 0, 0.0678, 0.5442], ["F", "4d", 0, 0.2026, 0.1137], ["F", "4d", 0, 0.2252, 0.743], ["F", "8e", 0.2164, 0.4289, 0.7318], ["F", "8e", 0.2181, 0.2827, 0.9456], ["F", "8e", 0.2181, 0.1436, 0.9137]], "relaxed_in": "r²SCAN", "starting_structure": "a measured one from the Crystallography Open Database"}, "values": {"infrared_active_lines": 79, "strongest_line_cm-1": 719, "its_intensity_km_per_mol": 1343, "total_intensity_km_per_mol": 8785, "highest_polar_longitudinal_frequency_cm-1": 1124, "lines": [{"frequency_cm-1": -27, "symmetry": "A2", "relative_intensity": null, "raman_active": true, "kinetic_energy": "F 89%", "motion": "turns SiF₆ groups"}, {"frequency_cm-1": -8, "symmetry": "B1 (∥ a)", "relative_intensity": 0, "raman_active": true, "kinetic_energy": "F 90%", "motion": "turns SiF₆ groups"}, {"frequency_cm-1": 26, "symmetry": "A2", "relative_intensity": null, "raman_active": true, "kinetic_energy": "F 72%, Na 19%", "motion": "turns SiF₆ groups"}, {"frequency_cm-1": 44, "symmetry": "B2 (∥ b)", "relative_intensity": 0, "raman_active": true, "kinetic_energy": "F 64%, K 19%", "motion": "turns SiF₆ groups"}, {"frequency_cm-1": 44, "symmetry": "B1 (∥ a)", "relative_intensity": 0, "raman_active": true, "kinetic_energy": "F 69%, Na 18%", "motion": "turns SiF₆ groups"}, {"frequency_cm-1": 61, "symmetry": "A1 (∥ c)", "relative_intensity": 1, "raman_active": true, "kinetic_energy": "F 60%, K 22%"}, {"frequency_cm-1": 63, "symmetry": "B2 (∥ b)", "relative_intensity": 0, "raman_active": true, "kinetic_energy": "F 79%"}, {"frequency_cm-1": 65, "symmetry": "B1 (∥ a)", "relative_intensity": 1, "raman_active": true, "kinetic_energy": "F 88%", "motion": "shifts BF₄ groups"}, {"frequency_cm-1": 69, "symmetry": "B2 (∥ b)", "relative_intensity": 1, "raman_active": true, "kinetic_energy": "F 70%, K 28%"}, {"frequency_cm-1": 72, "symmetry": "A2", "relative_intensity": null, "raman_active": true, "kinetic_energy": "F 92%", "motion": "turns SiF₆ groups"}, {"frequency_cm-1": 72, "symmetry": "A1 (∥ c)", "relative_intensity": 0, "raman_active": true, "kinetic_energy": "F 82%"}, {"frequency_cm-1": 79, "symmetry": "B1 (∥ a)", "relative_intensity": 3, "raman_active": true, "kinetic_energy": "F 79%"}, {"frequency_cm-1": 80, "symmetry": "A2", "relative_intensity": null, "raman_active": true, "kinetic_energy": "F 58%, K 36%"}, {"frequency_cm-1": 83, "symmetry": "B2 (∥ b)", "relative_intensity": 0, "raman_active": true, "kinetic_energy": "F 74%, K 19%"}, {"frequency_cm-1": 92, "symmetry": "B1 (∥ a)", "relative_intensity": 3, "raman_active": true, "kinetic_energy": "F 73%, K 22%"}, {"frequency_cm-1": 93, "symmetry": "A2", "relative_intensity": null, "raman_active": true, "kinetic_energy": "F 82%", "motion": "shifts SiF₆ groups"}, {"frequency_cm-1": 99, "symmetry": "A1 (∥ c)", "relative_intensity": 1, "raman_active": true, "kinetic_energy": "F 67%"}, {"frequency_cm-1": 102, "symmetry": "B1 (∥ a)", "relative_intensity": 2, "raman_active": true, "kinetic_energy": "F 55%, K 36%"}, {"frequency_cm-1": 106, "symmetry": "A1 (∥ c)", "relative_intensity": 3, "raman_active": true, "kinetic_energy": "K 67%, F 25%"}, {"frequency_cm-1": 111, "symmetry": "B2 (∥ b)", "relative_intensity": 4, "raman_active": true, "kinetic_energy": "K 43%, F 43%"}, {"frequency_cm-1": 111, "symmetry": "A1 (∥ c)", "relative_intensity": 0, "raman_active": true, "kinetic_energy": "F 60%, Na 18%, Si 16%", "motion": "shifts SiF₆ groups"}, {"frequency_cm-1": 114, "symmetry": "B2 (∥ b)", "relative_intensity": 3, "raman_active": true, "kinetic_energy": "F 56%, K 19%"}, {"frequency_cm-1": 117, "symmetry": "A2", "relative_intensity": null, "raman_active": true, "kinetic_energy": "F 57%, K 43%"}, {"frequency_cm-1": 123, "symmetry": "B2 (∥ b)", "relative_intensity": 3, "raman_active": true, "kinetic_energy": "K 78%, F 16%"}, {"frequency_cm-1": 131, "symmetry": "B1 (∥ a)", "relative_intensity": 5, "raman_active": true, "kinetic_energy": "F 59%, K 36%"}, {"frequency_cm-1": 136, "symmetry": "A1 (∥ c)", "relative_intensity": 4, "raman_active": true, "kinetic_energy": "K 73%"}, {"frequency_cm-1": 138, "symmetry": "B2 (∥ b)", "relative_intensity": 0, "raman_active": true, "kinetic_energy": "F 68%, Si 19%", "motion": "shifts SiF₆ groups"}, {"frequency_cm-1": 140, "symmetry": "B1 (∥ a)", "relative_intensity": 0, "raman_active": true, "kinetic_energy": "K 53%, F 37%"}, {"frequency_cm-1": 151, "symmetry": "A1 (∥ c)", "relative_intensity": 0, "raman_active": true, "kinetic_energy": "K 87%"}, {"frequency_cm-1": 154, "symmetry": "B2 (∥ b)", "relative_intensity": 0, "raman_active": true, "kinetic_energy": "K 53%, F 37%"}, {"frequency_cm-1": 161, "symmetry": "B2 (∥ b)", "relative_intensity": 11, "raman_active": true, "kinetic_energy": "Na 62%, F 35%"}, {"frequency_cm-1": 166, "symmetry": "A1 (∥ c)", "relative_intensity": 5, "raman_active": true, "kinetic_energy": "Na 73%, F 16%"}, {"frequency_cm-1": 171, "symmetry": "B1 (∥ a)", "relative_intensity": 11, "raman_active": true, "kinetic_energy": "Na 59%, F 38%"}, {"frequency_cm-1": 173, "symmetry": "A2", "relative_intensity": null, "raman_active": true, "kinetic_energy": "Na 65%, F 34%"}, {"frequency_cm-1": 201, "symmetry": "B2 (∥ b)", "relative_intensity": 5, "raman_active": true, "kinetic_energy": "Na 78%, F 18%"}, {"frequency_cm-1": 204, "symmetry": "A1 (∥ c)", "relative_intensity": 12, "raman_active": true, "kinetic_energy": "Na 67%, F 30%"}, {"frequency_cm-1": 208, "symmetry": "B2 (∥ b)", "relative_intensity": 3, "raman_active": true, "kinetic_energy": "Na 85%"}, {"frequency_cm-1": 218, "symmetry": "A1 (∥ c)", "relative_intensity": 0, "raman_active": true, "kinetic_energy": "Na 79%, F 17%"}, {"frequency_cm-1": 223, "symmetry": "A2", "relative_intensity": null, "raman_active": true, "kinetic_energy": "Na 79%, F 21%"}, {"frequency_cm-1": 241, "symmetry": "B1 (∥ a)", "relative_intensity": 10, "raman_active": true, "kinetic_energy": "Na 69%, F 30%"}, {"frequency_cm-1": 242, "symmetry": "B2 (∥ b)", "relative_intensity": 7, "raman_active": true, "kinetic_energy": "Na 85%"}, {"frequency_cm-1": 248, "symmetry": "A1 (∥ c)", "relative_intensity": 3, "raman_active": true, "kinetic_energy": "Na 91%"}, {"frequency_cm-1": 253, "symmetry": "B1 (∥ a)", "relative_intensity": 0, "raman_active": true, "kinetic_energy": "F 99%", "motion": "bends SiF₆ groups"}, {"frequency_cm-1": 255, "symmetry": "B1 (∥ a)", "relative_intensity": 0, "raman_active": true, "kinetic_energy": "F 90%", "motion": "bends SiF₆ groups"}, {"frequency_cm-1": 258, "symmetry": "A2", "relative_intensity": null, "raman_active": true, "kinetic_energy": "F 98%", "motion": "bends SiF₆ groups"}, {"frequency_cm-1": 265, "symmetry": "B2 (∥ b)", "relative_intensity": 0, "raman_active": true, "kinetic_energy": "F 98%", "motion": "bends SiF₆ groups"}, {"frequency_cm-1": 270, "symmetry": "B2 (∥ b)", "relative_intensity": 0, "raman_active": true, "kinetic_energy": "F 95%", "motion": "bends SiF₆ groups"}, {"frequency_cm-1": 278, "symmetry": "A1 (∥ c)", "relative_intensity": 3, "raman_active": true, "kinetic_energy": "F 85%", "motion": "bends SiF₆ groups"}, {"frequency_cm-1": 280, "symmetry": "A2", "relative_intensity": null, "raman_active": true, "kinetic_energy": "F 95%", "motion": "bends SiF₆ groups"}, {"frequency_cm-1": 288, "symmetry": "B1 (∥ a)", "relative_intensity": 4, "raman_active": true, "kinetic_energy": "F 90%", "motion": "bends SiF₆ groups"}, {"frequency_cm-1": 291, "symmetry": "A2", "relative_intensity": null, "raman_active": true, "kinetic_energy": "F 86%", "motion": "bends SiF₆ groups"}, {"frequency_cm-1": 353, "symmetry": "A1 (∥ c)", "relative_intensity": 0, "raman_active": true, "kinetic_energy": "F 99%", "motion": "bends BF₄ groups"}, {"frequency_cm-1": 364, "symmetry": "A2", "relative_intensity": null, "raman_active": true, "kinetic_energy": "F 100%", "motion": "bends BF₄ groups"}, {"frequency_cm-1": 392, "symmetry": "A2", "relative_intensity": null, "raman_active": true, "kinetic_energy": "F 100%", "motion": "bends SiF₆ groups"}, {"frequency_cm-1": 392, "symmetry": "A1 (∥ c)", "relative_intensity": 0, "raman_active": true, "kinetic_energy": "F 99%", "motion": "bends SiF₆ groups"}, {"frequency_cm-1": 393, "symmetry": "B2 (∥ b)", "relative_intensity": 0, "raman_active": true, "kinetic_energy": "F 99%", "motion": "bends SiF₆ groups"}, {"frequency_cm-1": 396, "symmetry": "B1 (∥ a)", "relative_intensity": 0, "raman_active": true, "kinetic_energy": "F 100%", "motion": "bends SiF₆ groups"}, {"frequency_cm-1": 398, "symmetry": "A1 (∥ c)", "relative_intensity": 0, "raman_active": true, "kinetic_energy": "F 98%", "motion": "bends SiF₆ groups"}, {"frequency_cm-1": 400, "symmetry": "B1 (∥ a)", "relative_intensity": 0, "raman_active": true, "kinetic_energy": "F 100%", "motion": "bends SiF₆ groups"}, {"frequency_cm-1": 401, "symmetry": "B2 (∥ b)", "relative_intensity": 0, "raman_active": true, "kinetic_energy": "F 99%", "motion": "bends SiF₆ groups"}, {"frequency_cm-1": 409, "symmetry": "B2 (∥ b)", "relative_intensity": 0, "raman_active": true, "kinetic_energy": "F 99%", "motion": "bends SiF₆ groups"}, {"frequency_cm-1": 409, "symmetry": "A1 (∥ c)", "relative_intensity": 0, "raman_active": true, "kinetic_energy": "F 99%", "motion": "bends SiF₆ groups"}, {"frequency_cm-1": 466, "symmetry": "A1 (∥ c)", "relative_intensity": 9, "raman_active": true, "kinetic_energy": "F 81%, Si 19%", "motion": "bends SiF₆ groups"}, {"frequency_cm-1": 470, "symmetry": "B2 (∥ b)", "relative_intensity": 8, "raman_active": true, "kinetic_energy": "F 81%, Si 19%", "motion": "bends SiF₆ groups"}, {"frequency_cm-1": 472, "symmetry": "B1 (∥ a)", "relative_intensity": 4, "raman_active": true, "kinetic_energy": "F 83%, Si 17%", "motion": "bends SiF₆ groups"}, {"frequency_cm-1": 476, "symmetry": "A2", "relative_intensity": null, "raman_active": true, "kinetic_energy": "F 85%", "motion": "bends SiF₆ groups"}, {"frequency_cm-1": 477, "symmetry": "A1 (∥ c)", "relative_intensity": 0, "raman_active": true, "kinetic_energy": "F 84%", "motion": "bends SiF₆ groups"}, {"frequency_cm-1": 482, "symmetry": "B1 (∥ a)", "relative_intensity": 6, "raman_active": true, "kinetic_energy": "F 77%, Si 21%", "motion": "bends SiF₆ groups"}, {"frequency_cm-1": 485, "symmetry": "A1 (∥ c)", "relative_intensity": 2, "raman_active": true, "kinetic_energy": "F 95%", "motion": "stretches Si–F antisymmetrically"}, {"frequency_cm-1": 491, "symmetry": "A1 (∥ c)", "relative_intensity": 5, "raman_active": true, "kinetic_energy": "F 84%, Si 16%", "motion": "bends SiF₆ groups"}, {"frequency_cm-1": 491, "symmetry": "A2", "relative_intensity": null, "raman_active": true, "kinetic_energy": "F 94%", "motion": "stretches Si–F antisymmetrically"}, {"frequency_cm-1": 491, "symmetry": "B1 (∥ a)", "relative_intensity": 1, "raman_active": true, "kinetic_energy": "F 95%", "motion": "stretches Si–F antisymmetrically"}, {"frequency_cm-1": 496, "symmetry": "B2 (∥ b)", "relative_intensity": 0, "raman_active": true, "kinetic_energy": "F 87%", "motion": "bends SiF₆ groups"}, {"frequency_cm-1": 496, "symmetry": "A2", "relative_intensity": null, "raman_active": true, "kinetic_energy": "F 99%", "motion": "stretches Si–F antisymmetrically"}, {"frequency_cm-1": 502, "symmetry": "B2 (∥ b)", "relative_intensity": 5, "raman_active": true, "kinetic_energy": "F 81%, Si 17%", "motion": "bends SiF₆ groups"}, {"frequency_cm-1": 505, "symmetry": "B2 (∥ b)", "relative_intensity": 0, "raman_active": true, "kinetic_energy": "F 93%", "motion": "stretches Si–F antisymmetrically"}, {"frequency_cm-1": 508, "symmetry": "A1 (∥ c)", "relative_intensity": 2, "raman_active": true, "kinetic_energy": "F 98%", "motion": "stretches Si–F antisymmetrically"}, {"frequency_cm-1": 519, "symmetry": "A1 (∥ c)", "relative_intensity": 0, "raman_active": true, "kinetic_energy": "F 92%", "motion": "bends BF₄ groups"}, {"frequency_cm-1": 519, "symmetry": "B1 (∥ a)", "relative_intensity": 0, "raman_active": true, "kinetic_energy": "F 92%", "motion": "bends BF₄ groups"}, {"frequency_cm-1": 544, "symmetry": "B2 (∥ b)", "relative_intensity": 0, "raman_active": true, "kinetic_energy": "F 91%", "motion": "bends BF₄ groups"}, {"frequency_cm-1": 659, "symmetry": "A1 (∥ c)", "relative_intensity": 2, "raman_active": true, "kinetic_energy": "F 98%", "motion": "stretches Si–F symmetrically"}, {"frequency_cm-1": 660, "symmetry": "B2 (∥ b)", "relative_intensity": 0, "raman_active": true, "kinetic_energy": "F 98%", "motion": "stretches Si–F symmetrically"}, {"frequency_cm-1": 665, "symmetry": "A1 (∥ c)", "relative_intensity": 0, "raman_active": true, "kinetic_energy": "F 99%", "motion": "stretches Si–F symmetrically"}, {"frequency_cm-1": 708, "symmetry": "B1 (∥ a)", "relative_intensity": 43, "raman_active": true, "kinetic_energy": "Si 60%, F 40%", "motion": "stretches Si–F antisymmetrically"}, {"frequency_cm-1": 719, "symmetry": "B2 (∥ b)", "relative_intensity": 100, "raman_active": true, "kinetic_energy": "Si 58%, F 41%", "motion": "stretches Si–F antisymmetrically"}, {"frequency_cm-1": 726, "symmetry": "B1 (∥ a)", "relative_intensity": 76, "raman_active": true, "kinetic_energy": "Si 61%, F 38%", "motion": "stretches Si–F antisymmetrically"}, {"frequency_cm-1": 728, "symmetry": "A1 (∥ c)", "relative_intensity": 79, "raman_active": true, "kinetic_energy": "Si 57%, F 43%", "motion": "stretches Si–F antisymmetrically"}, {"frequency_cm-1": 728, "symmetry": "A2", "relative_intensity": null, "raman_active": true, "kinetic_energy": "Si 62%, F 38%", "motion": "stretches Si–F antisymmetrically"}, {"frequency_cm-1": 742, "symmetry": "A1 (∥ c)", "relative_intensity": 6, "raman_active": true, "kinetic_energy": "Si 60%, F 40%", "motion": "stretches Si–F antisymmetrically"}, {"frequency_cm-1": 764, "symmetry": "B2 (∥ b)", "relative_intensity": 28, "raman_active": true, "kinetic_energy": "Si 61%, F 38%", "motion": "stretches Si–F antisymmetrically"}, {"frequency_cm-1": 777, "symmetry": "A1 (∥ c)", "relative_intensity": 15, "raman_active": true, "kinetic_energy": "F 75%, Si 24%", "motion": "stretches B–F symmetrically"}, {"frequency_cm-1": 783, "symmetry": "A1 (∥ c)", "relative_intensity": 24, "raman_active": true, "kinetic_energy": "F 62%, Si 38%", "motion": "stretches Si–F antisymmetrically"}, {"frequency_cm-1": 791, "symmetry": "B2 (∥ b)", "relative_intensity": 0, "raman_active": true, "kinetic_energy": "Si 63%, F 37%", "motion": "stretches Si–F antisymmetrically"}, {"frequency_cm-1": 1041, "symmetry": "B1 (∥ a)", "relative_intensity": 46, "raman_active": true, "kinetic_energy": "B 80%, F 20%", "motion": "stretches B–F antisymmetrically"}, {"frequency_cm-1": 1078, "symmetry": "A1 (∥ c)", "relative_intensity": 37, "raman_active": true, "kinetic_energy": "B 78%, F 21%", "motion": "stretches B–F antisymmetrically"}, {"frequency_cm-1": 1105, "symmetry": "B2 (∥ b)", "relative_intensity": 39, "raman_active": true, "kinetic_energy": "B 79%, F 21%", "motion": "stretches B–F antisymmetrically"}]}, "ground_state": {"method": "r²SCAN", "program": "dft", "energy_above_hull_meV_per_atom": 0, "magnetic_order": "none"}, "notes_on_the_results": {"notes": ["The Born charges, as means over directions and each element's atoms, are 1.18 for K, 1.09 for Na, 3.32 for Si, 2.25 for B and −0.91 for F. A line's dipole needn't follow from the mean Born charges, since their principal values run from −1.33 to −0.59 for F.", "The lowest vibration at Γ, at 27i cm⁻¹, is too near zero to tell whether the crystal would distort."]}, "run_times": {"this_property": ["r²SCAN DFPT Γ-point phonons, permittivity and Born charges with their ground state (33 atoms, 24 k-points): 17 min on 16 vCPUs (Intel Xeon)."]}}